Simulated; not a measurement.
{"formula": "La3Pt4Al4", "space_group": "Immm", "property": "plasma frequency and Fermi velocity", "method": {"name": "r²SCAN", "program": "The DFT code and BoltzTraP2 26.3.1", "known_error": "In our tests on 28 metals, its plasma frequencies missed the measured ones by 13% in the median and were mostly too high, most of all in the magnets Fe and FeSn, at 1.7 and 2.6 times the measured."}, "notes": ["BoltzTraP2 interpolated the bands from 454 irreducible k-points. The sums over the Fermi surface are at 300 K, without spin–orbit coupling. The plasma frequency is Drude's, unscreened. All electrons are taken to have one mean free path λ, which isn't calculated. Correlations that make electrons heavier are left out."], "structure": {"cell": {"a": 4.218, "b": 7.406, "c": 14.451}, "sites": [["La", "2a", 0, 0, 0], ["La", "4j", 0.5, 0, 0.3829], ["Pt", "4h", 0, 0.2189, 0.5], ["Pt", "4i", 0, 0, 0.2208], ["Al", "8l", 0, 0.307, 0.3189]], "relaxed_in": "r²SCAN", "starting_structure": "a calculated one from the Alexandria database"}, "values": {"plasma_frequency_eV": 3.36, "rms_fermi_velocity_1e5_m_per_s": 4.51, "resistivity_times_mean_free_path_1e-16_ohm_m2": 21.1, "lowest_plasma_frequency_eV": 2.82, "highest_plasma_frequency_eV": 3.99, "resistivity_times_mean_free_path_along_best_axis_1e-16_ohm_m2": 15.6, "resistivity_times_mean_free_path_along_worst_axis_1e-16_ohm_m2": 30.2}, "ground_state": {"method": "r²SCAN", "program": "dft", "energy_above_hull_meV_per_atom": 0, "magnetic_order": "none"}, "notes_on_the_results": {"notes": ["The plasma frequency is 3.99 eV along a, 3.14 along c and 2.82 along b, with a root mean square of 3.36. On their own k-mesh, these sums have 0.43 states per eV and atom at the Fermi level.", "The resistivity times λ is 15.6 × 10⁻¹⁶ Ω m² along a, 22.3 along c and 30.2 along b, with a harmonic mean of 21.1."]}, "run_times": {"this_property": ["r²SCAN single point with band energies, 5 runs (11 atoms, 192 k-points): from 10 s (bands at 77 k-points) to 26 s (bands at 320 k-points) on 16 vCPUs (AMD EPYC), summing to 91 s.", "BoltzTraP2, band interpolation and Boltzmann transport, 3 runs (11 atoms, 7 bands): from 4 s (77 irreducible k-points) to 5 s (454 irreducible k-points) on 4 vCPUs (AMD EPYC), summing to 13 s.", "Together these used 25 vCPU-minutes."]}}